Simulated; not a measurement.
{"title": "The resistivity that dilute Ge adds to Ru", "method": "Plane-wave PAW DFT in our DFT code, at 570 eV with a Fermi–Dirac smearing of 0.1 eV. In a small cell of 72 sites, r²SCAN relaxed each defect from one or more shaken starts with no symmetry, and the lowest end was searched for lower electronic and magnetic states in each functional but LAK, which is run without spin, and only where r²SCAN finds no moment. A moment that gains under 0.01 eV is dropped. That form, and up to two within 0.2 eV of it, were then relaxed with their symmetry held in a large cell of 216 sites at the crystal's own lattice, which chose between them. The resistivity is that of a lone defect in the infinite metal, to all orders in the large cell's self-consistent potential (on 4×4×4 k-points), and is averaged over its equivalent sites and orientations. One at.% is one defect for each 100 of the crystal's atoms. PBEsol, RPBE and LAK take the same structure, scaled to their own volume of the crystal. It's the cold, dilute limit, with no phonons, clusters or Kondo effect, and with no spin–orbit coupling unless that is named.", "our tests": "In our r²SCAN tests on about ten symmetric defects in six good metals, a denser mesh or a smearing of 0.04 eV changed the resistivity by at most 2%, and a cell of half the size by at most 4% (or 5% for one very weak scatterer). On 28 impurities' places, about twice as many fresh starts of the same kinds found nothing lower by more than about 0.01 eV, but other kinds of start often did. The functionals' spread is no bound on the error. Where H, B, C, N, O, F, P, S, Cl or Ar stands for a host atom, it was also searched from farther off that site. That found a lower form or pair at about one site in five, as their records say. Other guests had that search only in a few roomy hosts. About 600 of the searched sites also had a wider search in VASP, which led to a still lower form or pair at about 4% of them, so some of the rest probably have one too.", "lab check": "This method passed its lab check on elemental metals. The main method differed from the measured residual resistivities of 67 solutes and vacancies, in 12 elemental metals, by 30% on average, where our limit for passing is 35%. The 6 vacancies were off by a factor of 1.6 on average (5 too high), and the 12 solutes in cobalt by a factor of 1.6 on average (11 too low). The worst was a magnetic solute, too low by a factor of 4.9 in r²SCAN, but within a quarter in three other functionals. The main method differed from 6 less certain values, among them Ru's only two, by a factor of 2.3 on average. We found no measurement for Rh, Ir or a compound.", "host": {"formula": "Ru", "structure": "hcp", "space group": "P6_3/mmc (194)", "a, b and c in r²SCAN, Å": [2.705, 2.705, 4.264]}, "defects": [{"defect": "Ge on the Ru site", "the added resistivity in the dilute limit, in µΩ·cm per at.%, as a mean over directions": {"r²SCAN": 7.7, "PBEsol": 7.74, "RPBE": 7.78, "LAK": 7.8}, "the methods' range, as % of their mean": 1, "that resistivity along each axis, in r²SCAN": {"a": 8.15, "c": 6.8}, "that resistivity from the small cell, in r²SCAN": {"relaxed": 7.69, "with the host's atoms left on their sites": 7.64}, "the relaxed defect, in r²SCAN": {"nearest atoms' distances from it, Å (and those of their sites in the perfect crystal)": ["6 Ru at 2.67 (2.64)", "6 Ru at 2.73 (2.70)"], "largest move of a host atom, Å": 0.03, "swelling of the crystal at a fixed number of sites, Å³, from the stress": 1.0, "Bader charge, e": 0.18}, "search": {"starts": 1}}], "series": ["The resistivity of Ge in place of an atom in conductors for wiring", "The resistivity of foreign atoms on the Ru site of Ru"], "structures, in r²SCAN": {"crystal": {"primitive vectors, Å": [[2.7045, 0.0, 0.0], [-1.3523, 2.3422, 0.0], [0.0, 0.0, 4.2635]], "atoms, Å": ["Ru 0 1.5615 1.0659", "Ru 1.3523 0.7807 3.1976"], "supercell, in primitive vectors": [[3, -3, 0], [-3, -6, 0], [0, 0, -4]]}, "Ge on the Ru site": {"place in the crystal, Å": [0.0, 1.561, 1.066], "nearest atoms, from there": ["Ge 0 0 0", "Ru 0 1.564 -2.16", "Ru 0 1.564 2.16", "Ru 1.355 -0.782 -2.16", "Ru 1.355 -0.782 2.16", "Ru -1.355 -0.782 -2.16", "Ru -1.355 -0.782 2.16", "Ru 2.727 0.011 0", "Ru 1.373 2.356 0", "Ru -1.373 2.356 0", "Ru 1.354 -2.368 0", "Ru -1.354 -2.368 0", "Ru -2.727 0.011 0", "Ru 2.707 1.563 -2.136", "Ru 2.707 1.563 2.136", "Ru 0 -3.125 -2.136", "Ru 0 -3.125 2.136", "Ru -2.707 1.563 -2.136", "Ru -2.707 1.563 2.136", "Ru 0 0 4.255", "Ru 0 0 -4.255"]}}, "run_times": ["r²SCAN relaxation of the perfect crystal in our DFT code (2 atoms): 9 s on 8 vCPUs (AMD EPYC).", "r²SCAN relaxations from several starts, without symmetry, in our DFT code (72 atoms): 589 s on 16 vCPUs (AMD EPYC).", "r²SCAN search for lower electronic states in our DFT code (72 atoms): 1,058 s on 16 vCPUs (AMD EPYC).", "PBEsol stresses of the perfect crystal, for its volume, in our DFT code (2 atoms): 14 s on 8 vCPUs (AMD EPYC).", "PBEsol search for lower electronic states in our DFT code (72 atoms): 230 s on 16 vCPUs (AMD EPYC).", "RPBE stresses of the perfect crystal, for its volume, in our DFT code (2 atoms): 15 s on 8 vCPUs (AMD EPYC).", "RPBE search for lower electronic states in our DFT code (72 atoms): 233 s on 16 vCPUs (AMD EPYC).", "r²SCAN relaxation in our DFT code (216 atoms): 329 s on 16 vCPUs (AMD EPYC).", "r²SCAN residual resistivity in our DFT code, 3 runs (72 to 216 atoms): 106 to 468 s each on 16 vCPUs (AMD EPYC).", "PBEsol residual resistivity in our DFT code (216 atoms): 520 s on 16 vCPUs (AMD EPYC).", "RPBE residual resistivity in our DFT code (216 atoms): 776 s on 16 vCPUs (AMD EPYC).", "LAK stresses of the perfect crystal, for its volume, in our DFT code (2 atoms): 19 s on 8 vCPUs (AMD EPYC).", "LAK residual resistivity in our DFT code, in which at least one calculation stopped for want of memory: 242 s on 16 vCPUs (AMD EPYC).", "LAK residual resistivity in our DFT code (216 atoms): 41 s on one H200.", "r²SCAN single point on the perfect supercell in our DFT code, 2 runs (72 to 216 atoms): 18 to 61 s each on 16 vCPUs (AMD EPYC).", "PBEsol single point on the perfect supercell in our DFT code (216 atoms): 57 s on 16 vCPUs (AMD EPYC).", "RPBE single point on the perfect supercell in our DFT code (216 atoms): 56 s on 16 vCPUs (AMD EPYC).", "r²SCAN stresses of the perfect crystal, for its volume, in our DFT code (2 atoms): 17 s on 8 vCPUs (AMD EPYC)."]}